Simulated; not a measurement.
{"formula": "SrIrO4", "space_group": "Pbcm", "property": "surface energy and work function", "of": {"face": "(0 1 0)", "termination": "half a plane of O, with Sr at 0.46 Å beneath it as cut"}, "method": {"name": "r²SCAN on a slab", "program": "dft", "known_error": "In our r²SCAN tests on four faces of Fe and Ni, work functions were 0.25 to 1.0 eV too low, and Fe's mean surface energy matched measurement; other magnets' are untested."}, "notes": ["The slab was started in the crystal's magnetic order, and no other was tried at the face.", "The surface stress is rough: in our test on one face of a metal, it went from 0.8 to 1.9 N/m with the mesh and the thickness.", "The moments are sizes, for each element's outermost atoms, however deep those lie. Each is within a sphere whose radius is about 0.4 of its atom's shortest bond, so a change in that bond at the face changes the value by that alone.", "The cut leaves half of one plane on each side, and a face that ends in a whole plane can have very different values.", "The cut breaks 14.6 Sr–O (2.49 to 2.68 Å) and 4.9 Ir–O (1.99 Å) bonds per nm², besides 4.9 Sr–O (3.21 Å) contacts, for the two new faces together.", "The slab is bare and stoichiometric. A learned potential (PET-OMat) chose its cut and starting positions, from which r²SCAN relaxed it. A reconstruction may have been missed, and no other thickness was tried.", "The values leave out spin–orbit coupling.", "The remaining notes are on the crystal's structure and ground state.", "A non-collinear magnetic order, of which none was calculated, may be lower.", "The ground state's band edges weren't searched for again with spin–orbit coupling, so its gap with that may be too wide. The ground state's two gaps alone don't show whether spin–orbit coupling has inverted the bands.", "Without a U, r²SCAN can turn an insulating oxide or halide with moments into a metal.", "The magnetic orders were compared without spin–orbit coupling, which is strong on Ir, and can change which is lowest.", "r²SCAN can give a metal moments that are too large, or that the real one lacks, and can choose the wrong order."], "caution": "Some of these results are doubtful; see the notes after them.", "values": {"surface_energy_J_per_m2": 0.82, "work_function_eV": 4.61, "tensile_surface_stress_averaged_over_directions_N_per_m": 0.4, "outer_atoms_move_out_from_slab_middle_A": {"O": -0.17}, "moment_within_spheres_of_topmost_atoms_μB": {"O": 0.34, "Ir": {"least": 0.28, "greatest": 0.86}}, "their_moment_within_spheres_in_the_crystal_μB": {"O": 0.0, "Ir": 0.85}}, "structure": {"cell": {"a": 5.573, "b": 7.346, "c": 7.357}, "sites": [["Sr", "4d", 0.4783, 0.1868, 0.25], ["Ir", "4a", 0, 0, 0], ["O", "4c", 0.1391, 0.25, 0], ["O", "4d", 0.1157, 0.5266, 0.25], ["O", "8e", 0.3032, 0.5806, 0.5684]], "relaxed_in": "r²SCAN", "starting_structure": "a guess, made by putting other elements into another crystal's structure, and relaxing or resizing it with learned potentials", "slab": {"atoms": 96, "thickness_A": 14.7, "surface_cell": {"a": 7.36, "b": 11.15, "gamma": 90.0}}}, "ground_state": {"method": "r²SCAN", "program": "dft", "energy_above_hull_meV_per_atom": 13, "magnetic_order": "antiferromagnetic"}, "notes_on_the_results": {"notes": ["Relaxing moves O atoms by up to 1.0 Å, so the values are of a face that has rearranged, and may no longer end as it was cut.", "The slab has a gap of 0.14 eV, at whose middle the Fermi level is taken.", "Another cut of this face gives 0.96 J/m², as the mean of its two sides.", "The remaining notes are on the crystal's structure and ground state.", "Against the structure on which the magnetic orders were first compared, the lowest one's relaxation strains the crystal by up to 1.5%."]}, "run_times": {"this_property": ["The learned potential PET-OMat, first guess at the structure, which DFT may not use (48 atoms): 10 s on 4 vCPUs (AMD EPYC).", "The learned potential PET-OMat, screening and relaxations of candidate slabs, 4 runs: from 3.4 min (at most 96 atoms, 1 face) to 21 min (at most 200 atoms, 7 faces) on 16 vCPUs, summing to 42 min.", "r²SCAN relaxation in a fixed cell, 5 runs (96 atoms, spin-polarised, cell with vacuum): from 5.4 min (20 k-points, 7 steps) to 41 min (20 k-points, 18 steps) on 16 vCPUs, summing to 68 min.", "r²SCAN single point, 8 runs (spin-polarised): from 89 s (48 atoms, 360 k-points) to 33 min (96 atoms, 40 k-points, cell with vacuum) on 16 vCPUs (AMD EPYC), summing to 70 min.", "r²SCAN single point with band energies, 2 runs (96 atoms, 40 k-points, spin-polarised, cell with vacuum): 8.7 min (bands at 17 k-points) and 11 min (bands at 14 k-points) on 16 vCPUs (AMD EPYC).", "Together these used 53 vCPU-hours.", "These runs were for 5 cuts of its faces together."]}}